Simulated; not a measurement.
{"formula": "Sr2MnGe2O7", "space_group": "P-42_1m", "property": "lattice thermal conductivity", "of": {"temperature_K": 300}, "method": {"name": "the phonons' Boltzmann equation with three-phonon, four-phonon and isotope scattering but none by spins, and wave-like tunnelling between branches, on forces from r²SCAN+U", "program": "The DFT code, phono3py 4.13 and FourPhonon 1.3, with our own scripts for the force constants", "known_error": "In our tests near 300 K, some in PBEsol, crystals that were too anharmonic for this method or had imaginary modes came out at 0.3 to 4 times the measured value."}, "notes": ["The crystal is taken as perfectly ordered, and any mixing of its elements on one kind of site, as in a solid solution, would usually lower the conductivity, and greatly if their masses differ widely.", "The forces are those of the antiferromagnetic state that was calculated, at 0 K. Heat that the spins carry is left out, and so is their scattering of phonons. That scattering would lower the lattice's part, above all where the spins are disordered. In our test at 300 K, MnF₂, MnO and MnTe, and NiO and Fe₂O₃ with a U, came out at 0.7 to 1.4 times their measured conductivities, but Cr₂O₃ at 3.4 times.", "An element's sites are numbered in the order in which the structure lists them.", "Wavevectors q are in the reciprocal axes of the conventional cell.", "The remaining notes are on the crystal's structure and ground state.", "In our tests on oxides of divalent Mn or Ni, the gap in r²SCAN with a U was mostly too narrow, by up to 1.8 eV.", "r²SCAN+U can choose the wrong magnetic order, or give one to a crystal that really has none."], "caution": "Some of these results are doubtful; see the notes after them.", "structure": {"cell": {"a": 8.294, "c": 5.32}, "sites": [["Sr", "4e", 0.1661, 0.6661, 0.4939], ["Mn", "2a", 0, 0, 0], ["Ge", "4e", 0.359, 0.859, 0.0565], ["O", "2c", 0, 0.5, 0.8127], ["O", "4e", 0.3614, 0.8614, 0.7327], ["O", "8f", 0.0806, 0.1843, 0.7835]], "relaxed_in": "r²SCAN+U (U = 1.7 eV on Mn)", "starting_structure": "a calculated one from the Materials Project"}, "values": {"conductivity_W_per_m_K": null}, "ground_state": {"method": "r²SCAN+U", "program": "dft", "energy_above_hull_meV_per_atom": 0, "magnetic_order": "antiferromagnetic"}, "notes_on_the_results": {"notes": ["The conductivity isn't settled, since at 300 K the calculated widths of its phonons are on average 14.2% of their frequencies, and we trust this perturbation theory only up to 8%. The fitted force constants give no imaginary phonon.", "The solution itself came to 0.83 W/(m K), as a mean over directions. That and the figures below may be far off, and count as no values. In our tests, crystals that were too anharmonic mostly came out at 0.4 to 0.9 times their measured conductivities, but CuI at 4 times. The force constants were fitted to the forces in 58 randomly displaced supercells, with Born charges found by perturbation theory with PBEsol+U, on the crystal as relaxed in that, with a U of 3.9 eV on Mn.", "By direction, the solution came to 0.91 W/(m K) in the plane of a and b, and 0.68 along c.", "The heat capacity is 2.12 MJ/(m³ K). In displacements as large as classical thermal motion's, the cubic forces are 16% of the harmonic ones. The strongest bonds set that figure, which says little of a loosely held atom. Over all the modes, most of which carry little heat, the phonons' widths are on average 14.2% of their frequencies. Four-phonon collisions make 29% of the scattering of those that carry the heat.", "Half of the heat is carried by phonons below 51 cm⁻¹, and nine tenths below 476, in a spectrum that reaches 863 and whose widest gap runs from 545 to 709. Half is carried by free paths of over 1.9 nm, in modes that hold 0.69% of the heat capacity. Half is carried by phonons that are faster than 2.3 km/s, and half by those that live longer than 0.90 ps. These medians follow whichever modes still carry the heat, so more scattering can raise them.", "By frequency, in steps of 100 cm⁻¹ from zero, the shares of the heat are 62, 14, 6, 8, 1, 1, 0 and 6%, with 2% above 800. By branch, counted from the lowest at each wavevector, the first 6 carry 4, 36, 12, 2, 1 and 1%, and the other 66 together 43%.", "These are the 8 modes with the largest shares of the heat on this mesh of 225 wavevectors, each with its number of equivalent wavevectors, its frequency, speed and lifetime, and their joint share: branch 2 at q = (1/5, 0, 0), ×4, 24 cm⁻¹, 2.9 km/s, 16 ps, 15.6%; branch 2 at q = (1/5, 0, 1/9), ×8, 30 cm⁻¹, 2.7 km/s, 8.0 ps, 11.0%; branch 2 at q = (1/5, 1/5, 1/9), ×8, 37 cm⁻¹, 2.7 km/s, 3.8 ps, 4.7%; branch 3 at q = (0, 0, 1/9), ×2, 37 cm⁻¹, 5.3 km/s, 3.5 ps, 4.5%; branch 3 at q = (1/5, 0, 0), ×4, 40 cm⁻¹, 4.2 km/s, 1.9 ps, 3.7%; branch 3 at q = (2/5, 0, 0), ×4, 46 cm⁻¹, 2.5 km/s, 4.4 ps, 2.0%; branch 1 at q = (0, 0, 1/9), ×2, 16 cm⁻¹, 2.4 km/s, 4.0 ps, 1.0%; branch 2 at q = (0, 0, 1/9), ×2, 16 cm⁻¹, 2.4 km/s, 4.0 ps, 1.0%. The modes nearest Γ also stand for the longer waves that the mesh misses, so their shares, and those of the lowest frequencies, depend on the mesh. The four-phonon rates are sampled at random, so the lifetime and share of a mode that is scattered mostly that way can be far off.", "It would be 24% higher without four-phonon scattering, the same with one isotope of each element, and the same by relaxation times, which treat every collision as resisting the flow. Tunnelling between modes gives 59% of it, or 0.49 W/(m K), which is left out of the shares of the heat above. Our own correction for the longest sound waves, which phono3py's mesh samples poorly, gives 7% of the conductivity. In grains of 100 nm, whose walls scatter every phonon, it is 0.79 W/(m K), or 95% as much. Of the heat in those grains, tunnelling aside, half is carried below 67 cm⁻¹ and nine tenths below 524, and the lowest three branches carry 47%. With the bulk crystal's tunnelling, the conductivity within such a grain is 0.86 W/(m K) along a, 0.86 along b and 0.65 along c. Tunnelling isn't calculated again for the mean values without four-phonon scattering, with one isotope of each element and in grains, but is held at 0.49 W/(m K).", "By the fitted force constants, the lowest optical mode at Γ is 59 cm⁻¹, moving the atoms mostly perpendicular to c, with 62% of its kinetic energy on Sr and 31% on O (21% on O3 and 10% on O2); and the lowest mode of the waves that double the cell, at X, is 33 cm⁻¹, with 39% of its kinetic energy on Sr, 37% on O (24% on O3) and 17% on Ge. Under 40 cm⁻¹ the fit can be off by tens of cm⁻¹, and can hide a weak instability.", "At 300 K its phonons are strongly damped. Heat then also shifts their frequencies, which is left out, and can change the value by a third or more.", "A separate calculation of its harmonic spectrum, by frozen waves, found no imaginary mode at its own wavevectors."]}, "run_times": {"this_property": ["Drawing of randomly displaced supercells: 3 s on 4 vCPUs (Intel Xeon).", "r²SCAN+U single point, 20 runs (spin-polarised): from 17 s (120 atoms, 1 k-point) to 2.7 min (120 atoms, 4 k-points) on 16 vCPUs, summing to 16 min.", "r²SCAN+U single point, 39 runs (spin-polarised): from 32 s (72 atoms, 3 k-points) to 5.2 min (120 atoms, 4 k-points) on 4 vCPUs, summing to 59 min.", "r²SCAN+U single point, 3 runs (spin-polarised): from 3 s to 4 s (both of those: 120 atoms, 2 k-points) on one H100 GPU, summing to 11 s.", "PBEsol+U single point (24 atoms, 24 k-points, spin-polarised): 33 s on 4 vCPUs (Intel Xeon Platinum 8488C).", "PBEsol+U single point (24 atoms, 175 k-points, spin-polarised): 17 s on 16 vCPUs (AMD EPYC).", "PBEsol+U relaxation (24 atoms, 24 k-points, spin-polarised, 6 steps): 27 s on 4 vCPUs (AMD EPYC 9R45).", "PBEsol+U single point with band energies (24 atoms, 175 k-points, bands at 43 k-points, spin-polarised): 25 s on 16 vCPUs (AMD EPYC).", "PBEsol+U single point with band energies (24 atoms, 175 k-points, bands at 6 k-points, spin-polarised): 93 s on 4 vCPUs (Intel Xeon 6975P-C).", "PBEsol+U DFPT permittivity and Born charges with their ground state (24 atoms, 54 k-points, 96-point k-mesh for the field's response in a reduced basis, spin-polarised): 4.5 min on 16 vCPUs (AMD EPYC).", "phono3py and FourPhonon, phonon Boltzmann transport with three-phonon scattering and randomly sampled four-phonon processes, after a fit of force constants to given forces (24 atoms, 225 three-phonon q-points): 6.6 min on 16 vCPUs (AMD EPYC).", "Together these used 12 vCPU-hours and 11 s of an H100."]}}